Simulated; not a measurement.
{"formula": "MgAg2Zn", "space_group": "Fm-3m", "property": "pair of antisites", "of": {"defect": "Mg and Zn on each other's sites", "charge": 0}, "method": {"name": "r²SCAN supercell, relaxed in a fixed cell", "program": "dft", "known_error": "It wasn't checked against measurement; in our tests larger cells changed it by up to 0.52 eV, and may change it by more where the two atoms aren't neighbours or leave their sites."}, "notes": ["Two nearby atoms of unlike elements, from among Ag, Mg and Zn, were exchanged in a supercell of 64 atoms that repeats every 11.1 Å, and all atoms were relaxed in the fixed cell."], "values": {"energy_to_exchange_two_nearby_atoms_eV": 0.19}, "structure": {"cell": {"a": 6.421}, "sites": [["Mg", "4a", 0, 0, 0], ["Ag", "8c", 0.25, 0.25, 0.25], ["Zn", "4b", 0.5, 0.5, 0.5]], "relaxed_in": "r²SCAN", "starting_structure": "a measured one from the Crystallography Open Database"}, "ground_state": {"method": "r²SCAN", "program": "dft", "energy_above_hull_meV_per_atom": 4, "magnetic_order": "none"}, "notes_on_the_results": {"notes": ["The cheapest pair is Mg–Zn (3.21 Å), whose exchange takes 0.19 eV.", "The mean distance to the atoms that were nearest to each site goes from 2.78 to 2.71 Å with Zn on Mg's site (8 Ag) and from 2.78 to 2.82 Å with Mg on Zn's site (8 Ag).", "A learned potential (PET-OMat) gave DFT its first guesses, and found no other low minimum by pushing the atoms around this pair, leaving aside any in which it goes back. Also relaxed: Ag–Zn (2.78 Å), 0.02 eV higher; Ag–Mg (2.78 Å), 0.50 eV higher. Part of that comparison is only on the relaxation's coarser k-points."]}, "run_times": {"this_property": ["The learned potential PET-OMat, relaxations of a supercell with an antisite pair (64 atoms, 3 defect positions): 28 s on 16 vCPUs (AMD EPYC).", "r²SCAN relaxation in a fixed cell, 4 runs (64 atoms, 3×3×3 k-mesh): from 38 s (3 steps) to 50 s (4 steps) on 16 vCPUs (AMD EPYC), summing to 3.0 min.", "r²SCAN single point, 8 runs (64 atoms): from 46 s (3×3×3 k-mesh, spin-polarised) to 1.9 min (6×6×6 k-mesh) on 16 vCPUs (AMD EPYC), summing to 9.9 min.", "r²SCAN single point, 2 runs (4 atoms): 5 s (432 k-points) and 10 s (3,456 k-points) on 4 vCPUs (AMD EPYC).", "Together these used 3.6 vCPU-hours.", "Its runs, timed or not, include those on the perfect crystal."]}}